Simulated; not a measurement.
{"film": "Ru", "face": "Ru(10-11)", "precursor": "Ru(CH2CHCHCH2)(PhEt)", "co_reactants": ["H2O"], "abbreviations": {"PhEt": "ethylbenzene, C8H10"}, "about": "A calculated cycle of thermal atomic layer deposition (ALD), in growth on one face of the film itself, so it says nothing of nucleation on another material. Its values are calculated, and use a measurement only where they say so. The precursor and the process may never have been tried, and volatility wasn't calculated. * marks an adsorbed species, (g) a gas and (s) a solid. Formulas show which atoms are joined, and no multiple bonds.", "caveat": "In rev-vdW-DF2's tests of this slab with Cl, CO and an adatom, a finer k-mesh than the energies' moved an energy of adsorption by up to 0.02 eV (1.0%), a wider cell (where the site was the same) by 0.008 eV (0.4%), and more held layers by 0.09 eV (4.8%), where the percentages are of those energies' mean size.", "series": ["Thermal ALD on Ru(10-11) with H2O, in which the metal's precursor changes", "Thermal ALD on Ru(10-11) from Ru(CH2CHCHCH2)(PhEt), in which the co-reactant changes", "Thermal ALD from Ru(CH2CHCHCH2)(PhEt) and H2O, in which the film or its face changes"], "conditions": "Ru(CH2CHCHCH2)(PhEt) at 10 Pa for 2 s, then H2O at 100 Pa for 10 s, each followed by 5 s in vacuum.", "method": {"slab": "The slab was cut from the crystal at rev-vdW-DF2's lattice (a = 2.711, c = 4.276 Å), and is 6.5 Å thick, with its lowest 50% of atoms held. In rev-vdW-DF2 its surface energy is 10% above that of the lowest face that was tried, (0001).", "dft": "Plane-wave PAW DFT in our DFT code. Each adsorbed fragment and each step was calculated alone on a slab about 11 to 14 Å wide. Learned potentials proposed poses and paths, and rev-vdW-DF2 gave the structures and the adsorbates' harmonic vibrations. r²SCAN+rVV10, optB88-vdW and RPBE are single points on those. optB88-vdW is close kin to rev-vdW-DF2, so their agreement shows little. RPBE has no dispersion, and can leave a molecule unbound on those structures, which acts as a false barrier to its landing, so its kinetics means little for bulky precursors.", "network": "The steps were listed by rule: the loss of each ligand, the scissions of small fragments, chosen transfers of H and of ligands, and the ways to volatile products. A step outside that list may be faster. A metal complex or silane that any of our cycles doses is taken only in the pose in which it lands, even where a step makes it on the face. Some have a form that is lower by 0.2 to about 2 eV, so such a step can be far too slow. A larger ligand breaks down only by the one or two routes that a rough search with the learned potential PET-MAD found easiest, and takes H in one order. That choice matters: for one Ru precursor, adding other cycles' carbon fragments cut the growth 7 to 600 times, and the precursor's own deposition thousands of times.", "rates": "Harmonic transition-state theory, on the adsorbates' own modes less a saddle's lowest, with those under 50 cm⁻¹ raised to that, and ideal gases with their full entropy. There's no tunnelling, and equivalent paths count once. Diffusion and a molecule's landing in its adsorbed state are assumed to have no barrier. An atom joins or leaves a solid, with no barrier, as a bare adatom. On a flat face a lone one usually lies well above the solid, so the last ligand may leave more easily at a real step or island. A metal atom can also do so with one of the face's O, as at a kink, and in a further run with one halogen. Either can give etching, which may or may not be real. Where DFT's layers of a compound film's own elements, or of Al or Zn, gather into islands, atoms also pass straight between those and the solids, which can speed etching as well as growth, though a step's values are a lone adatom's. Other atoms first have to leave theirs.", "simulation": "Our own mean-field rate equations, with 15 sites a nm² and nothing fitted to measurements, ran from the clean face for up to 100 cycles. Residues can go on building up for thousands, so even a growth that isn't marked as still changing may later fall, or stop. By-products never return, one with a metal, Si or B but no C or H leaves no faster than its vapour pressure in that functional allows (where it isn't also a reactant, and the calculated solids and 100 Pa of O2 can make it up; RPBE's is often many powers of ten above the others', and can give false etching), and the face keeps its structure. In a cycle, residues stay on top and block the face, and a solid that their chemical potentials favour is only noted. The precursor was also run by itself, on the steps that all its cycles on this face share, and once more with its metal's carbides, nitrides, oxides and phosphides free to grow and one atomic layer of the film within reach. Any carbon of its own can also become graphite, with no barrier, in a third such run, and in no other. In those three its own O, and its N except on a nitride, are crowded as its other fragments are. No other solid has a surface of its own, so the model can miss the growth of an oxide that ends a real window. The cycles ended sooner only where they repeated exactly, or were very slow to integrate. Any others are marked as still changing if their deposit varied by over 5% plus 0.005 atoms a nm² in the last 30, unless they swing. A swing's mean can depend on the time steps. Bare foreign adatoms that are under 1e-20 a site name no solid, unless the face also holds islands of them, or bare carbon chains.", "crowding": "A fragment's binding weakens as in DFT's layers of it, or of one with the same two or more atoms other than H, and steeply beyond the densest, which a small cell can make too sharp for a large ligand. Any other, and NH3, is raised by the layer's spreading pressure times its van der Waals footprint, and if it's volatile by at most its binding. Any attraction in DFT's layers is left out, unless single atoms gather into islands. A gas with a calculated vapour pressure counts as volatile above 1e-4 Pa, a sharp switch that can itself start or stop the growth. Only this cycle's own layers lend their curves, so another cycle on this face may crowd the same fragment differently. A molecule that may lie on top of the layer takes almost no room, so one that evaporates slowly can pile up past a layer. A metal complex's saddle is raised as its reactants are, and any other by the mean of its two sides. There are no hydrogen bonds between unlike species, so NH3 and H2O are hindered too much. In 5678 of our rev-vdW-DF2 calculations of a fragment or a saddle in a layer of another, made after this rule was chosen, the mean rise was 0.52 eV, and 0.80 eV by this rule, whose mean error was 0.50 eV (77% of the rises' mean size). 40% of those layers were of O, CO, Cl or F, and 75% on pure metals. A full layer can jam, since a step's products need their whole size in it, which can give a false lack of growth. Growth can be very sensitive to those sizes: making one residue 7% smaller cut one cycle's a hundredfold, and giving fragments that differ only in H their own sizes, in place of one, moved some onsets by over 200 K, in several functionals alike. The model also assumes that H crowds only H, that bare metal atoms crowd only each other, that a co-reactant's own O, N, halogen, Si, B, Al or Zn species crowd only each other (but for O beside a halide or oxide precursor), and that all the rest crowd each other. In DFT's layers those groups do crowd each other. The assumption stands in for a real layer's defects and for reactions on top of it, so the groups' amounts can add up to more than a real face holds. One further run has a single group. Where a layer was calculated in two cells, and its lone fragment binds more strongly in the wider one than in the narrower, that gain is left out, as is any smaller repulsion."}, "checks_against_measurements": ["This model missed our pass mark against published processes (70% of each outcome right, and temperatures within 50 K, better than guessing their median and 75% in order). So did an earlier version, whose cases guided its changes. It ran at its own doses, on flat faces, and is fitted to no case, but wasn't built blind to any. Growth counted, self-limited or not, at any temperature that the paper tried, unless one foreign solid stayed favoured. The figures are rev-vdW-DF2's. Its new cases are too few for a pass. Of 6 processes that grew the metal, it grew it in 3, but all of those are just old cases with one more dose. In 6 that grew an oxide or a nitride, it grew no metal, but nothing else either. For 7 precursors, its temperatures of decomposition were a mean 219 K from the published ones (42% of the absolute temperature; +162 K with its sign), or 120 K (23%; +40 K) if their carbon can become graphite, against 85 K for guessing their median. Many of the published ones are only upper bounds, and one is disputed. On the old cases, which are no test of the changes, it grew the metal in 19 of the 24 that did (RPBE in 4, and rev-vdW-DF2 in 2 if every adsorbate crowds every other), and wrongly in 3 of the 11 that didn't. It was off by 78 K (16%; +58 K) in 18 lowest reported temperatures of growth, against 47 K for guessing, and by 267 K (50%; +255 K) in 8 of decomposition, or 126 K (24%; +37 K) with graphite, against 86 K. Temperatures outside 50 to 650 °C count as those ends, and without graphite 9 of the 15 precursors didn't decompose below 650 °C. Most of the processes that grew the metal burn the ligands of Ru, Rh or Ir, and none confirms the model's growth from a chloride, or of a silicide or an aluminide.", "The model also missed our pass mark on published processes for Co, Cu, Ni, Pt, W and four nitrides, with no silicide or aluminide among them. They were listed beforehand, but the model was then changed after runs on closely related cycles, and a few weren't calculated. In rev-vdW-DF2 it grew the metal in 13 of 15 that did (7 if every adsorbate crowds every other, and 4 in RPBE), though two of those were only a Cu precursor's own decomposition. The count stayed at 13 until more of nitrogen's steps were added, which made it 14, but that came after these results had been seen, so the gain is no test. It grew the metal in just 2 of 12 more that had been set aside as poorer tests. It grew a conducting nitride in 2 of 10 that did, and only from 450 °C. Of 28 that gave an oxide, another nitride or nothing, it wrongly grew the conductor in 11 (4 with that crowding), and nothing in 14. With O₂ or O₃ as the only co-reactant, all 12 processes of Co, Cu, Ni and W really gave oxides, but it gave the metal in 7. It was off by a mean 122 K (23% of the absolute temperature; +89 K with its sign) in 11 lowest reported temperatures of growth, most of all on the nitrides, against 79 K for guessing their median. In 11 temperatures of decomposition, many only bounds and none on Cu or Ni, it was off by 264 K (51%; +264 K), or 135 K (26%; +84 K) with graphite, against 66 K. Those figures count as 650 °C the 2 that didn't grow below that, and the 7 that didn't decompose (1 with graphite).", "Against the tabulated enthalpies of 26 whole reactions of 12 precursors (halides, carbonyls and RuO₄), for each molecule of precursor, the mean absolute error was 1.57 eV (47% of the mean size) in rev-vdW-DF2, 1.59 (47%) in r²SCAN+rVV10, 1.94 (57%) in optB88-vdW and 1.76 (52%) in RPBE. Every one was too far uphill in every method, so the methods' spread doesn't show this error. VASP repeated three of them in all but RPBE, and was a further 0.05 to 0.36 eV uphill (2% to 13% of the error). In rev-vdW-DF2, 93 differences between them of over 0.3 eV (5.1 on average) were 15% off, and 95% had the right sign. So rev-vdW-DF2 missed our pass mark (0.5 eV and 15%). For 3 that burn two precursors' ligands, the mean absolute error was 5.53 eV (8.9% of the mean size) in rev-vdW-DF2, 4.46 (7.1%) in r²SCAN+rVV10, 5.67 (9.1%) in optB88-vdW and 4.88 (7.8%) in RPBE. So rev-vdW-DF2 missed our pass mark (the same).", "Against 15 barriers of small molecules on Ru, Rh, Ir and NiAl, derived from measurements (three are those of functionals that match molecular beams, one of them RPBE), the mean absolute error was 0.41 eV (46% of the mean size) in rev-vdW-DF2, 0.50 (55%) in r²SCAN+rVV10, 0.35 (39%) in optB88-vdW and 0.16 (18%) in RPBE. On average rev-vdW-DF2 put the 7 from the gas 0.56 eV (77%) too low, the 5 splittings on the surface 0.29 eV (31%) too low and the 3 recombinations 0.28 eV (22%) too high. In rev-vdW-DF2, 29 differences between them of over 0.2 eV (0.87 on average) were 58% off, and 86% had the right sign. So rev-vdW-DF2 missed our pass mark (0.2 eV and 25%, with differences under 50% off and 85% right in sign). RPBE met it. Trends between faces are barely tested. No measured case had a halogen, a precursor or a large ligand, or was on Mo or a silicide.", "Against 9 binding energies of H, O and small molecules on Ru, Rh and Ir, derived from measurements, the mean absolute error was 0.33 eV (29% of the mean size) in rev-vdW-DF2, 0.49 (43%) in r²SCAN+rVV10, 0.33 (29%) in optB88-vdW and 0.29 (25%) in RPBE. In rev-vdW-DF2, all of them were too strong. RPBE's error is mostly that of NH₃ and two alkanes, which it binds too weakly or not at all. In rev-vdW-DF2, 7 differences between them of over 0.2 eV (0.61 on average) were 25% off, and 100% had the right sign. So rev-vdW-DF2 missed our pass mark (0.2 eV and 25%, with differences under 50% off and 85% right in sign). Trends between faces are barely tested. No measured case had a halogen, a precursor or a large ligand, or was on Mo or a compound."], "this_network": {"fragments": 81, "steps": {"with a saddle": 107, "with no saddle on their lowest proposed path": 2, "with an estimated top": 1}, "layers": 12}, "how_steps_are_given": "Each functional's list is the reaction energy and the barrier (electronic, in eV), and log10 of the rate constant per second at 200, 300 and 400 °C. All are for the bare face, and count from reactants that lie apart, so crowding changes them. A rate is the constant times each reactant's coverage, and a landing's is for one site at its dose's pressure. The bonds and the prefactor are rev-vdW-DF2's, and the prefactor goes with the electronic barrier at 300 °C. The lists of fastest steps rank only scissions, chosen transfers and desorption, and not additions or most other reverse steps, which may be faster.", "cycle": {"simulation": "rev-vdW-DF2's at 350 °C", "outcome": "self-limited growth", "its last cycle's balance for each Ru atom, to two figures, without traces but with side reactions, which an endless supply of gas can make huge": "Ru(CH2CHCHCH2)(PhEt)(g) + 14 H2O(g) → Ru(s) + 0.48 cyclo[C(CHCH2)CHCHCHCHCH](g) + 5.8 CO2(g) + 2.2 CO(g) + 20 H2(g)", "doubt": "For its gases to leave at 350 °C, the model's crowding has to weaken their binding: cyclo[C(CHCH2)CHCHCHCHCH]'s by at least 1.5 eV. On a real face they may stay, or react in another way.", "route": "One closed route along that cycle's net flows, for one unit of Ru. Others run beside it, so its net reaction needn't be the balance.", "net": {"reaction": "Ru(CH2CHCHCH2)(PhEt)(g) + 24 H2O(g) → Ru(s) + 12 CO2(g) + 32 H2(g)", "electronic energy, and free energy at 200, 300 and 400 °C with each gas at 1 bar, in eV": {"rev-vdW-DF2": [10.72, -4.57, -6.59, -8.69], "r²SCAN+rVV10": [13.29, -2.0, -4.01, -6.11], "optB88-vdW": [9.43, -5.86, -7.87, -9.97], "RPBE": [9.61, -5.69, -7.7, -9.8]}, "agreement": "The functionals agree on the sign at 300 °C, where they differ by up to 3.86 eV, or 59% of its mean size.", "by_other_methods": {"about": "Enthalpy at 298 K, partly from measurement. The gases and the solid's free atoms are in each method, in Gaussians, with rev-vdW-DF2's vibrations. The atoms condense by their elements' measured enthalpies of sublimation (CRC Handbook, 2000), and a compound forms from its elements in rev-vdW-DF2. It has no spin–orbit coupling, whose lowering of a heavy atom would put deposition further downhill. No rate or simulation uses it. Against the tabulated enthalpies of 12 reductions of gaseous halides and oxides by H₂, the mean absolute error was 0.46 eV (20% of the mean size) in ωB97M-V, 0.55 (23%) in ωB97M(2) and 0.35 (15%) in CCSD(T). So ωB97M-V missed our pass mark (0.5 eV and 15%). On the 26 reactions by which the slabs' methods were checked, the mean absolute error was 0.72 eV (21% of the mean size) in ωB97M-V, 0.85 (25%) in ωB97M(2) and 0.32 (9.4%) in CCSD(T). On the 3 that burn ligands, the mean absolute error was 1.68 eV (2.7% of the mean size) in ωB97M-V, 1.68 (2.7%) in ωB97M(2) and 0.32 (2.1%) in CCSD(T) (on the 1 that gave a value). No scored case had Rh or Ir.", "enthalpy_at_25_°C_eV": {"CCSD(T)": 9.9, "ωB97M-V": 9.42, "ωB97M(2)": 9.38}}}, "doses": [{"dose": "Ru(CH2CHCHCH2)(PhEt)", "sum": "Ru(CH2CHCHCH2)(PhEt)(g) + 3 O* → Ru(s) + 7/4 CCHC(C)CHC* + 3/2 CO2(g) + 25/4 H2(g)", "steps": [{"step": "Ru(CH2CHCHCH2)(PhEt)(g) → Ru(CH2CHCHCH2)(PhEt)*", "rev-vdW-DF2": [-5.04, 0.0, 3.7, 3.7, 3.6], "r²SCAN+rVV10": [-5.69, 0.0, 3.7, 3.7, 3.6], "optB88-vdW": [-4.84, 0.0, 3.7, 3.7, 3.6], "RPBE": [-1.96, 0.0, 3.7, 3.7, 3.6]}, {"step": "Ru(CH2CHCHCH2)(PhEt)* → Ru(cyclo[C(CHCH3)CHCHCHCHCH])(CH2CHCHCH2)* + H*", "rev-vdW-DF2": [-0.62, 0.59, 7.8, 8.6, 9.2], "r²SCAN+rVV10": [-0.71, 0.61, 7.6, 8.5, 9.1], "optB88-vdW": [-0.6, 0.69, 6.8, 7.8, 8.5], "RPBE": [-0.4, 0.88, 4.8, 6.1, 7.1], "bonds_at_the_saddle": "C–H 1.53 Å", "log10_prefactor": 13.8}, {"step": "Ru(cyclo[C(CHCH3)CHCHCHCHCH])(CH2CHCHCH2)* → Ru(CH2CHCHCH2)* + cyclo[C(CHCH3)CHCHCHCHCH]*", "note": "Its lowest proposed path only rose, with no saddle, so the barrier is a lower bound for that path.", "rev-vdW-DF2": [-0.36, 0.14, 11.5, 11.8, 11.9], "r²SCAN+rVV10": [-0.37, 0.11, 11.8, 12.0, 12.1], "optB88-vdW": [-0.39, 0.16, 11.3, 11.5, 11.7], "RPBE": [-0.47, 0.19, 11.0, 11.3, 11.5], "log10_prefactor": 13.0}, {"step": "cyclo[C(CHCH3)CHCHCHCHCH]* → cyclo[C(CHCH2)CHCHCHCHCH]* + H*", "rev-vdW-DF2": [-0.55, 0.36, 10.5, 10.9, 11.2], "r²SCAN+rVV10": [-0.67, 0.34, 10.7, 11.0, 11.3], "optB88-vdW": [-0.42, 0.51, 8.9, 9.6, 10.1], "RPBE": [-0.34, 0.54, 8.6, 9.4, 9.9], "bonds_at_the_saddle": "C–H 1.44 Å", "log10_prefactor": 14.1}, {"step": "cyclo[C(CHCH2)CHCHCHCHCH]* → cyclo[C(CHCH)CHCHCHCHCH]* + H*", "rev-vdW-DF2": [-0.22, 0.42, 9.8, 10.4, 10.8], "r²SCAN+rVV10": [-0.27, 0.43, 9.7, 10.3, 10.7], "optB88-vdW": [-0.16, 0.46, 9.3, 10.0, 10.5], "RPBE": [-0.16, 0.47, 9.3, 10.0, 10.4], "bonds_at_the_saddle": "C–H 1.63 Å", "log10_prefactor": 14.1}, {"step": "cyclo[C(CHCH)CHCHCHCHCH]* → cyclo[C(CHC)CHCHCHCHCH]* + H*", "rev-vdW-DF2": [-0.43, 0.38, 10.2, 10.7, 11.1], "r²SCAN+rVV10": [-0.52, 0.37, 10.3, 10.8, 11.2], "optB88-vdW": [-0.27, 0.48, 9.1, 9.8, 10.3], "RPBE": [-0.34, 0.47, 9.2, 9.9, 10.4], "bonds_at_the_saddle": "C–H 1.57 Å", "log10_prefactor": 14.0}, {"step": "cyclo[C(CHC)CHCHCHCHCH]* → cyclo[C(CHC)CHCCHCHCH]* + H*", "rev-vdW-DF2": [0.23, 0.83, 6.1, 7.4, 8.2], "r²SCAN+rVV10": [0.18, 0.85, 5.9, 7.2, 8.1], "optB88-vdW": [0.36, 0.96, 4.8, 6.3, 7.3], "RPBE": [0.39, 1.01, 4.3, 5.8, 6.9], "bonds_at_the_saddle": "C–H 1.64 Å", "log10_prefactor": 14.7}, {"step": "cyclo[C(CHC)CHCCHCHCH]* → cyclo[C(CHC)CCCHCHCH]* + H*", "rev-vdW-DF2": [-0.19, 0.62, 7.6, 8.6, 9.3], "r²SCAN+rVV10": [-0.26, 0.63, 7.5, 8.5, 9.3], "optB88-vdW": [-0.15, 0.65, 7.3, 8.4, 9.1], "RPBE": [-0.17, 0.65, 7.3, 8.4, 9.1], "bonds_at_the_saddle": "C–H 1.53 Å", "log10_prefactor": 14.1}, {"step": "cyclo[C(CHC)CCCHCHCH]* → CCHCHCHC(C)CHC*", "rev-vdW-DF2": [-0.38, 1.23, 0.9, 3.1, 4.7], "r²SCAN+rVV10": [-0.47, 1.34, -0.3, 2.2, 3.9], "optB88-vdW": [-0.25, 1.09, 2.3, 4.3, 5.7], "RPBE": [-0.36, 0.73, 6.2, 7.5, 8.5], "bonds_at_the_saddle": "C–C 2.37 Å", "log10_prefactor": 13.9}, {"step": "CCHCHCHC(C)CHC* → CCHC(C)CHCCHC* + H*", "rev-vdW-DF2": [-0.43, 0.83, 5.9, 7.2, 8.1], "r²SCAN+rVV10": [-0.49, 0.88, 5.4, 6.8, 7.8], "optB88-vdW": [-0.35, 0.95, 4.6, 6.1, 7.2], "RPBE": [-0.38, 0.92, 4.9, 6.4, 7.5], "bonds_at_the_saddle": "C–H 1.53 Å", "log10_prefactor": 14.5}, {"step": "CCHC(C)CHCCHC* → CCHC(C)CHC* + CHC*", "rev-vdW-DF2": [-0.15, 0.94, 4.0, 5.7, 6.9], "r²SCAN+rVV10": [-0.25, 0.93, 4.1, 5.7, 6.9], "optB88-vdW": [-0.07, 1.0, 3.3, 5.1, 6.4], "RPBE": [-0.14, 1.03, 3.0, 4.9, 6.2], "bonds_at_the_saddle": "C–C 1.93 Å", "log10_prefactor": 13.9}, {"step": "Ru(CH2CHCHCH2)* → Ru(CH2CHCHCH)* + H*", "rev-vdW-DF2": [-0.37, 0.3, 11.0, 11.3, 11.5], "r²SCAN+rVV10": [-0.49, 0.25, 11.5, 11.7, 11.9], "optB88-vdW": [-0.19, 0.47, 9.2, 9.8, 10.2], "RPBE": [-0.26, 0.42, 9.8, 10.3, 10.6], "bonds_at_the_saddle": "C–H 1.52 Å", "log10_prefactor": 14.0}, {"step": "Ru(CH2CHCHCH)* → Ru* + CH2CHCHCH*", "rev-vdW-DF2": [-0.13, 0.71, 5.4, 6.7, 7.6], "r²SCAN+rVV10": [-0.1, 0.78, 4.7, 6.1, 7.1], "optB88-vdW": [-0.13, 0.72, 5.3, 6.6, 7.5], "RPBE": [0.06, 0.94, 3.0, 4.7, 5.9], "bonds_at_the_saddle": "Ru–C 2.93 Å", "log10_prefactor": 12.9}, {"step": "CH2CHCHCH* → CH2CHCHC* + H*", "rev-vdW-DF2": [-0.67, 0.22, 11.6, 11.8, 12.0], "r²SCAN+rVV10": [-0.75, 0.22, 11.6, 11.9, 12.0], "optB88-vdW": [-0.57, 0.26, 11.2, 11.5, 11.7], "RPBE": [-0.61, 0.24, 11.4, 11.7, 11.9], "bonds_at_the_saddle": "C–H 1.59 Å", "log10_prefactor": 13.8}, {"step": "CH2CHCHC* → CHCHCHC* + H*", "rev-vdW-DF2": [-0.44, 0.37, 10.1, 10.7, 11.1], "r²SCAN+rVV10": [-0.5, 0.4, 9.8, 10.4, 10.9], "optB88-vdW": [-0.34, 0.41, 9.7, 10.3, 10.8], "RPBE": [-0.35, 0.39, 9.9, 10.5, 10.9], "bonds_at_the_saddle": "C–H 1.65 Å", "log10_prefactor": 13.9}, {"step": "CHCHCHC* → CCHCHC* + H*", "rev-vdW-DF2": [-0.44, 0.45, 9.6, 10.3, 10.8], "r²SCAN+rVV10": [-0.53, 0.48, 9.3, 10.1, 10.6], "optB88-vdW": [-0.38, 0.47, 9.4, 10.1, 10.6], "RPBE": [-0.38, 0.45, 9.7, 10.3, 10.8], "bonds_at_the_saddle": "C–H 1.65 Å", "log10_prefactor": 14.3}, {"step": "CCHCHC* → 2 CHC*", "rev-vdW-DF2": [0.2, 1.47, -1.1, 1.5, 3.4], "r²SCAN+rVV10": [0.11, 1.52, -1.6, 1.1, 3.0], "optB88-vdW": [0.28, 1.5, -1.4, 1.2, 3.1], "RPBE": [0.21, 1.53, -1.7, 1.0, 2.9], "bonds_at_the_saddle": "C–C 2.02 Å", "log10_prefactor": 14.5}, {"step": "CHC* → C2* + H*", "times": "3/2", "rev-vdW-DF2": [0.4, 1.44, -0.4, 2.0, 3.7], "r²SCAN+rVV10": [0.31, 1.44, -0.4, 2.0, 3.7], "optB88-vdW": [0.47, 1.51, -1.2, 1.3, 3.1], "RPBE": [0.49, 1.49, -1.0, 1.5, 3.3], "bonds_at_the_saddle": "C–H 1.46 Å", "log10_prefactor": 14.6}, {"step": "2 CHC* → CHCCHC*", "times": "3/4", "rev-vdW-DF2": [0.27, 1.19, 0.2, 2.4, 4.0], "r²SCAN+rVV10": [0.38, 1.3, -1.1, 1.4, 3.1], "optB88-vdW": [0.16, 1.1, 1.1, 3.2, 4.6], "RPBE": [0.22, 1.21, -0.1, 2.2, 3.8], "bonds_at_the_saddle": "C–C 2.36 Å", "log10_prefactor": 12.8}, {"step": "C2* + O* → CCO*", "times": "3/2", "rev-vdW-DF2": [0.18, 1.66, -4.6, -1.5, 0.6], "r²SCAN+rVV10": [0.36, 1.82, -6.3, -2.9, -0.6], "optB88-vdW": [0.07, 1.6, -3.9, -1.0, 1.1], "RPBE": [-0.18, 1.67, -4.7, -1.6, 0.6], "bonds_at_the_saddle": "C–O 1.85 Å", "log10_prefactor": 13.1}, {"step": "CCO* → CO* + C*", "times": "3/2", "rev-vdW-DF2": [-0.98, 0.49, 8.1, 8.9, 9.5], "r²SCAN+rVV10": [-1.14, 0.44, 8.6, 9.3, 9.8], "optB88-vdW": [-0.84, 0.61, 6.8, 7.8, 8.6], "RPBE": [-0.78, 0.59, 7.0, 8.0, 8.7], "bonds_at_the_saddle": "C–C 1.67 Å", "log10_prefactor": 13.2}, {"step": "CHCCHC* + C* → CCHCCHC*", "times": "3/4", "rev-vdW-DF2": [0.76, 1.24, -0.3, 2.0, 3.6], "r²SCAN+rVV10": [0.91, 1.33, -1.2, 1.2, 3.0], "optB88-vdW": [0.72, 1.28, -0.7, 1.7, 3.4], "RPBE": [0.72, 1.27, -0.7, 1.7, 3.4], "bonds_at_the_saddle": "C–C 1.89 Å", "log10_prefactor": 12.9}, {"step": "CCHCCHC* + C* → CCHC(C)CHC*", "times": "3/4", "rev-vdW-DF2": [0.12, 1.79, -5.9, -2.5, -0.2], "r²SCAN+rVV10": [0.23, 2.0, -8.1, -4.4, -1.8], "optB88-vdW": [0.04, 1.71, -5.0, -1.8, 0.4], "RPBE": [0.1, 1.76, -5.5, -2.2, 0.1], "bonds_at_the_saddle": "C–C 2.19 Å", "log10_prefactor": 13.2}, {"step": "CO* + O* → CO2*", "times": "3/2", "rev-vdW-DF2": [1.28, 1.52, -3.3, -0.5, 1.5], "r²SCAN+rVV10": [1.24, 1.58, -4.0, -1.0, 1.0], "optB88-vdW": [1.27, 1.46, -2.7, 0.1, 2.0], "RPBE": [1.4, 1.51, -3.2, -0.4, 1.6], "bonds_at_the_saddle": "C–O 1.68 Å", "log10_prefactor": 12.9}, {"step": "CO2* → CO2(g)", "times": "3/2", "rev-vdW-DF2": [0.86, 0.86, 7.4, 9.0, 10.1], "r²SCAN+rVV10": [1.14, 1.14, 4.4, 6.5, 8.0], "optB88-vdW": [0.79, 0.79, 8.1, 9.6, 10.6], "RPBE": [-0.15, 0.0, 13.0, 13.1, 13.1], "log10_prefactor": 16.5}, {"step": "2 H* → H2*, with no saddle by assumption", "times": "25/4", "note": "Many starts of H2* fell apart as they relaxed on the learned potential PET-MAD, so the simulation lets it split and rejoin with no saddle, beside any path that has one. DFT didn't test that.", "reaction_energy_eV": {"rev-vdW-DF2": 0.81, "r²SCAN+rVV10": 0.92, "optB88-vdW": 0.74, "RPBE": 0.74}}, {"step": "H2* → H2(g)", "times": "25/4", "rev-vdW-DF2": [0.53, 0.53, 9.0, 9.9, 10.5], "r²SCAN+rVV10": [0.68, 0.68, 7.4, 8.6, 9.4], "optB88-vdW": [0.47, 0.47, 9.6, 10.4, 10.9], "RPBE": [0.32, 0.32, 11.3, 11.8, 12.1], "log10_prefactor": 14.6}, {"step": "Ru* → Ru(s)", "reaction_energy_eV": {"rev-vdW-DF2": -0.82, "r²SCAN+rVV10": -0.86, "optB88-vdW": -0.75, "RPBE": -0.7}}]}, {"dose": "H2O", "sum": "7/4 CCHC(C)CHC* + 24 H2O(g) → 21/2 CO2(g) + 103/4 H2(g) + 3 O*", "steps": [{"step": "CCHC(C)CHC* → CCHCCHC* + C*", "times": "7/4", "rev-vdW-DF2": [-0.12, 1.67, -3.4, -0.4, 1.7], "r²SCAN+rVV10": [-0.23, 1.77, -4.5, -1.3, 1.0], "optB88-vdW": [-0.04, 1.67, -3.4, -0.4, 1.7], "RPBE": [-0.1, 1.66, -3.3, -0.3, 1.8], "bonds_at_the_saddle": "C–C 2.19 Å", "log10_prefactor": 14.3}, {"step": "CCHCCHC* → CHCCHC* + C*", "times": "7/4", "rev-vdW-DF2": [-0.76, 0.48, 8.2, 9.0, 9.7], "r²SCAN+rVV10": [-0.91, 0.42, 8.9, 9.6, 10.1], "optB88-vdW": [-0.72, 0.55, 7.4, 8.4, 9.1], "RPBE": [-0.72, 0.55, 7.4, 8.4, 9.2], "bonds_at_the_saddle": "C–C 1.89 Å", "log10_prefactor": 13.3}, {"step": "CHCCHC* → 2 CHC*", "times": "7/4", "rev-vdW-DF2": [-0.27, 0.92, 4.5, 6.1, 7.3], "r²SCAN+rVV10": [-0.38, 0.92, 4.5, 6.1, 7.3], "optB88-vdW": [-0.16, 0.94, 4.3, 6.0, 7.1], "RPBE": [-0.22, 1.0, 3.7, 5.4, 6.7], "bonds_at_the_saddle": "C–C 2.36 Å", "log10_prefactor": 14.2}, {"step": "H2O(g) → H2O*", "times": "24", "rev-vdW-DF2": [-0.65, 0.0, 5.3, 5.2, 5.2], "r²SCAN+rVV10": [-0.78, 0.0, 5.3, 5.2, 5.2], "optB88-vdW": [-0.66, 0.0, 5.3, 5.2, 5.2], "RPBE": [-0.26, 0.0, 5.3, 5.2, 5.1]}, {"step": "CHC* → CH* + C*", "times": "7/2", "rev-vdW-DF2": [-1.05, 0.52, 7.7, 8.6, 9.2], "r²SCAN+rVV10": [-1.2, 0.52, 7.7, 8.6, 9.2], "optB88-vdW": [-0.97, 0.58, 7.0, 8.1, 8.8], "RPBE": [-0.96, 0.55, 7.3, 8.3, 9.0], "bonds_at_the_saddle": "C–C 1.92 Å", "log10_prefactor": 13.2}, {"step": "CH* → C* + H*", "times": "7/2", "rev-vdW-DF2": [-0.12, 0.9, 5.1, 6.6, 7.6], "r²SCAN+rVV10": [-0.23, 0.88, 5.3, 6.8, 7.8], "optB88-vdW": [-0.03, 1.01, 4.0, 5.7, 6.8], "RPBE": [-0.03, 0.97, 4.4, 6.0, 7.1], "bonds_at_the_saddle": "C–H 1.47 Å", "log10_prefactor": 14.5}, {"step": "2 H* → H2*, with no saddle by assumption", "times": "103/4", "values": "as above"}, {"step": "H2* → H2(g)", "times": "103/4", "values": "as above"}, {"step": "CO2* → CO2(g)", "times": "21/2", "values": "as above"}, {"step": "H2O* + O* → 2 OH*", "times": "24", "rev-vdW-DF2": [-0.23, 0.38, 8.0, 8.6, 9.0], "r²SCAN+rVV10": [-0.36, 0.35, 8.3, 8.8, 9.2], "optB88-vdW": [-0.21, 0.35, 8.3, 8.8, 9.2], "RPBE": [0.07, 0.53, 6.4, 7.3, 7.9], "bonds_at_the_saddle": "O–H 1.05 Å, H–O 1.48 Å", "log10_prefactor": 11.9}, {"step": "OH* → H* + O*", "times": "48", "rev-vdW-DF2": [-0.59, 0.73, 6.9, 7.9, 8.7], "r²SCAN+rVV10": [-0.61, 0.83, 5.9, 7.1, 8.0], "optB88-vdW": [-0.55, 0.77, 6.4, 7.6, 8.4], "RPBE": [-0.6, 0.74, 6.8, 7.8, 8.6], "bonds_at_the_saddle": "O–H 1.35 Å", "log10_prefactor": 14.4}, {"step": "C* + O* → CO*", "times": "21/2", "rev-vdW-DF2": [0.78, 2.29, -10.9, -6.7, -3.7], "r²SCAN+rVV10": [0.95, 2.45, -12.6, -8.1, -4.9], "optB88-vdW": [0.69, 2.28, -10.8, -6.6, -3.6], "RPBE": [0.52, 2.25, -10.5, -6.4, -3.4], "bonds_at_the_saddle": "C–O 1.76 Å", "log10_prefactor": 13.4}, {"step": "CO* + O* → CO2*", "times": "21/2", "values": "as above"}]}]}, "competing_reactions": {"fastest_steps_of_each_reactant_and_ligand": {"Ru(CH2CHCHCH2)(PhEt)*": [{"step": "Ru(CH2CHCHCH2)(PhEt)* → Ru(PhEt)* + CH2CHCHCH2*", "rev-vdW-DF2": [-0.1, 0.12, 11.3, 11.6, 11.8], "r²SCAN+rVV10": [-0.11, 0.11, 11.4, 11.7, 11.9], "optB88-vdW": [-0.18, 0.1, 11.5, 11.7, 11.9], "RPBE": [-0.62, 0.12, 11.3, 11.6, 11.8], "bonds_at_the_saddle": "Ru–C 2.69 Å", "log10_prefactor": 12.7}, {"step": "Ru(CH2CHCHCH2)(PhEt)* → Ru(CH2CHCHCH2)* + PhEt*", "rev-vdW-DF2": [-0.35, 0.12, 11.3, 11.5, 11.6], "r²SCAN+rVV10": [-0.39, 0.07, 11.9, 12.0, 12.0], "optB88-vdW": [-0.35, 0.18, 10.7, 11.0, 11.2], "RPBE": [-0.36, 0.3, 9.4, 9.9, 10.3], "bonds_at_the_saddle": "Ru–C 2.57 Å", "log10_prefactor": 12.6}, {"step": "Ru(CH2CHCHCH2)(PhEt)* → Ru(CH2CHCHCH)(PhEt)* + H*", "rev-vdW-DF2": [-0.06, 0.34, 10.6, 11.0, 11.3], "r²SCAN+rVV10": [-0.11, 0.34, 10.5, 11.0, 11.3], "optB88-vdW": [-0.01, 0.4, 9.9, 10.5, 10.9], "RPBE": [-0.01, 0.39, 10.0, 10.5, 10.9], "bonds_at_the_saddle": "C–H 1.64 Å", "log10_prefactor": 14.0}, {"step": "Ru(CH2CHCHCH2)(PhEt)* → Ru(CH2CHCHCH2)(PhEt)(g)", "rev-vdW-DF2": [5.04, 5.04, -36.2, -26.6, -19.9], "r²SCAN+rVV10": [5.69, 5.69, -43.1, -32.3, -24.8], "optB88-vdW": [4.84, 4.84, -34.0, -24.9, -18.5], "RPBE": [1.96, 1.96, -3.3, 0.5, 3.1], "log10_prefactor": 17.7}], "H2O*": [{"step": "H2O* → H2O(g)", "rev-vdW-DF2": [0.65, 0.65, 8.6, 9.6, 10.3], "r²SCAN+rVV10": [0.78, 0.78, 7.3, 8.5, 9.4], "optB88-vdW": [0.66, 0.66, 8.5, 9.6, 10.2], "RPBE": [0.26, 0.26, 12.8, 13.1, 13.1], "log10_prefactor": 15.4}, {"step": "H2O* + O* → 2 OH*", "values": "as above"}, {"step": "H2O* → OH* + H*", "rev-vdW-DF2": [-0.82, 0.63, 7.2, 8.0, 8.6], "r²SCAN+rVV10": [-0.97, 0.66, 6.9, 7.8, 8.4], "optB88-vdW": [-0.76, 0.68, 6.7, 7.6, 8.3], "RPBE": [-0.52, 0.87, 4.7, 5.9, 6.8], "bonds_at_the_saddle": "O–H 1.27 Å", "log10_prefactor": 13.6}], "CH2CHCHCH2*": [{"step": "CH2CHCHCH2* → CH2CHCHCH* + H*", "rev-vdW-DF2": [-0.34, 0.3, 10.9, 11.4, 11.6], "r²SCAN+rVV10": [-0.4, 0.31, 10.9, 11.3, 11.6], "optB88-vdW": [-0.28, 0.35, 10.5, 11.0, 11.3], "RPBE": [-0.28, 0.35, 10.5, 11.0, 11.3], "bonds_at_the_saddle": "C–H 1.61 Å", "log10_prefactor": 14.0}, {"step": "CH2CHCHCH2* → CH2CHCHCH2(g)", "rev-vdW-DF2": [2.75, 2.75, -11.4, -6.2, -2.6], "r²SCAN+rVV10": [3.19, 3.19, -16.0, -10.0, -5.8], "optB88-vdW": [2.52, 2.52, -8.9, -4.1, -0.8], "RPBE": [1.27, 1.27, 4.4, 6.8, 8.5], "log10_prefactor": 18.0}], "PhEt*": [{"step": "PhEt* → cyclo[C(CHCH3)CHCHCHCHCH]* + H*", "rev-vdW-DF2": [-0.63, 0.11, 12.7, 12.8, 12.8], "r²SCAN+rVV10": [-0.69, 0.09, 12.9, 13.0, 13.0], "optB88-vdW": [-0.63, 0.17, 12.0, 12.2, 12.4], "RPBE": [-0.51, 0.22, 11.6, 11.8, 12.0], "bonds_at_the_saddle": "C–H 1.44 Å", "log10_prefactor": 13.7}, {"step": "PhEt* → PhEt(g)", "rev-vdW-DF2": [2.81, 2.81, -11.5, -6.2, -2.5], "r²SCAN+rVV10": [3.26, 3.26, -16.3, -10.2, -5.9], "optB88-vdW": [2.56, 2.56, -8.8, -4.0, -0.6], "RPBE": [0.59, 0.59, 12.1, 13.1, 13.1], "log10_prefactor": 18.5}]}, "the_precursor_alone": {"about": "One dose and purge of the precursor on the clean face at 400 °C, in rev-vdW-DF2's simulation.", "gases_given_off_less_taken_up_per_nm2": {"H2(g)": 10, "Ru(CH2CHCHCH2)(PhEt)(g)": -2.0, "cyclo[C(CHCH2)CHCHCHCHCH](g)": 0.57, "CH2CHCHCH2(g)": 0.039, "PhEt(g)": 0.0081}, "left_on_each_nm2": {"CCHC(C)CHC*": 2.6, "CCHC(C)CHCCHC*": 0.42, "C2*": 0.13}, "doubt": "For its gases to leave at 400 °C, the model's crowding has to weaken their binding: cyclo[C(CHCH2)CHCHCHCHCH]'s by at least 1.3 eV. On a real face they may stay, or react in another way.", "one_of_its_routes": "Ru(CH2CHCHCH2)(PhEt)(g) → Ru(s) + cyclo[C(CHCH2)CHCHCHCHCH](g) + 2/3 CCHC(C)CHC* + 10/3 H2(g)", "steps": [{"step": "Ru(CH2CHCHCH2)(PhEt)(g) → Ru(CH2CHCHCH2)(PhEt)*", "values": "as above"}, {"step": "Ru(CH2CHCHCH2)(PhEt)* → Ru(cyclo[C(CHCH3)CHCHCHCHCH])(CH2CHCHCH2)* + H*", "values": "as above"}, {"step": "Ru(cyclo[C(CHCH3)CHCHCHCHCH])(CH2CHCHCH2)* → Ru(CH2CHCHCH2)* + cyclo[C(CHCH3)CHCHCHCHCH]*", "values": "as above"}, {"step": "cyclo[C(CHCH3)CHCHCHCHCH]* → cyclo[C(CHCH2)CHCHCHCHCH]* + H*", "values": "as above"}, {"step": "cyclo[C(CHCH2)CHCHCHCHCH]* → cyclo[C(CHCH2)CHCHCHCHCH](g)", "rev-vdW-DF2": [4.04, 4.04, -23.5, -16.0, -10.7], "r²SCAN+rVV10": [4.58, 4.58, -29.2, -20.6, -14.7], "optB88-vdW": [3.76, 3.76, -20.5, -13.4, -8.5], "RPBE": [1.72, 1.72, 1.2, 4.5, 6.7], "log10_prefactor": 19.6}, {"step": "Ru(CH2CHCHCH2)* → Ru(CH2CHCHCH)* + H*", "values": "as above"}, {"step": "Ru(CH2CHCHCH)* → Ru* + CH2CHCHCH*", "values": "as above"}, {"step": "CH2CHCHCH* → CH2CHCHC* + H*", "values": "as above"}, {"step": "CH2CHCHC* → CHCHCHC* + H*", "values": "as above"}, {"step": "CHCHCHC* → CCHCHC* + H*", "values": "as above"}, {"step": "CCHCHC* → 2 CHC*", "values": "as above"}, {"step": "CHC* → CH* + C*", "times": "2/3", "values": "as above"}, {"step": "2 CHC* → CHCCHC*", "times": "2/3", "values": "as above"}, {"step": "CH* → C* + H*", "times": "2/3", "values": "as above"}, {"step": "CHCCHC* + C* → CCHCCHC*", "times": "2/3", "values": "as above"}, {"step": "CCHCCHC* + C* → CCHC(C)CHC*", "times": "2/3", "values": "as above"}, {"step": "2 H* → H2*, with no saddle by assumption", "times": "10/3", "values": "as above"}, {"step": "H2* → H2(g)", "times": "10/3", "values": "as above"}, {"step": "Ru* → Ru(s)", "values": "as above"}]}, "by_thermodynamics": {"about": "Each reactant's most favourable overall reaction by itself or with the film, whatever its rate, among the calculated solids and this network's gases, by rev-vdW-DF2's free energy at 300 °C.", "Ru(CH2CHCHCH2)(PhEt)": {"reaction": "Ru(CH2CHCHCH2)(PhEt)(g) → Ru(s) + 8 C(s) + 4 CH4(g)", "electronic energy, and free energy at 200, 300 and 400 °C with each gas at 1 bar, in eV": {"rev-vdW-DF2": [-5.2, -7.1, -7.46, -7.79], "r²SCAN+rVV10": [-5.33, -7.23, -7.58, -7.92], "optB88-vdW": [-5.32, -7.23, -7.58, -7.91], "RPBE": [-4.37, -6.28, -6.63, -6.97]}, "agreement": "The functionals agree on the sign at 300 °C, where they differ by up to 0.95 eV, or 13% of its mean size."}, "H2O": "none"}, "decomposition_in_the_gas": {"method": "Single points in Gaussian bases in our DFT code, on PBE0-D3(BJ) structures, for the single steps that a search with the learned potential OrbMol-v2 found likeliest. Saddles have transition-state theory's rates, and bonds that break without one a ceiling, from rejoining at every collision. The rates are for 10 Pa of the vapour in 100 Pa of N2, and are forward ones alone, so less is lost where the products rejoin. Surfaces, chains and routes of several steps aren't counted, and can be far faster. Against 5 measured rates of silanes' and aluminium alkyls' eliminations at high pressure, the rates were off by a mean factor of 18.1 in ωB97M-V, 19.8 in PBE0-D3(BJ) and 86.0 in r²SCAN-D4. As free-energy barriers, in ωB97M-V, 8 differences between them of over 0.2 eV (0.68 on average) were 29% off, and 100% had the right sign. So ωB97M-V missed our pass mark (tenfold, with differences under 50% off and 85% right in sign). No transition metal's rate was checked, nor the slowing at low pressure. These rates aren't in the simulation.", "Ru(CH2CHCHCH2)(PhEt)": {"fastest_at_400_°C": "Ru(CH2CHCHCH2)(PhEt) → Ru(CH2CHCHCH2) + PhEt", "doubts": ["Some of these results are doubtful; see the notes after them."], "log10 of a ceiling on the calculated channels' forward rate per second at 200, 300 and 400 °C": {"ωB97M-V": [-13.3, -7.5, -3.5], "PBE0-D3(BJ)": [-13.3, -7.5, -3.5], "r²SCAN-D4": [-14.3, -8.4, -4.2], "ωB97M(2)": [-19.7, -12.8, -8.0], "CCSD(T)": [-17.3, -10.8, -6.2]}, "notes_on_the_results": {"doubts": ["ωB97M-V's energy of Ru(CH2CHCHCH2)(PhEt) → Ru(CH2CHCHCH2) + PhEt is 36 kJ/mol below CCSD(T)'s 345 (both electronic), so the main value is unsure.", "The energy of Ru(CH2CHCHCH2)(PhEt) → Ru(CH2CHCHCH2) + PhEt by ωB97M(2) lies 49 kJ/mol outside the other functionals' 309 to 318 (all electronic). Either side may be wrong."]}}, "H2O": {"fastest_at_400_°C": "H2O → OH + H", "log10 of a ceiling on the calculated channels' forward rate per second at 200, 300 and 400 °C": {"ωB97M-V": [-45.4, -36.0, -29.4], "PBE0-D3(BJ)": [-44.1, -35.0, -28.5], "r²SCAN-D4": [-44.1, -34.9, -28.5], "ωB97M(2)": [-45.7, -36.3, -29.6], "CCSD(T)": [-45.7, -36.3, -29.6]}}}}, "simulated_growth": {"about": "Simulated every 25 °C. Growth is the metal's atoms a nm² in the last cycle, and counts from 0.15. It's unlimited, as in chemical vapour deposition, if it's over 30 or if a dose of the precursor by itself still deposits over a quarter as much after 200 to 1,900 s of it, on the shared steps, which lack any traps or routes that this cycle's add. That deposit may then still be changing, by tenfold or more. What one reactant deposits otherwise is named at about that share, and etching is a net loss of the metal. Such rates assume an endless supply of gas. Self-limited growth needn't be saturated, since the cycle may clear the residues that stop a reactant by itself. A window is where growth is self-limited, the metal's share of the deposit is within 9 at.% of the film's, the precursor doesn't go on depositing with its residues, and no foreign solid is named. One is named only if it's favoured at the end of every dose (in unlimited growth, of the precursor's), among the elements and the incomplete set of compounds, nearly all binary, that were calculated. The face also has to hold over one atom a nm² of each of its foreign elements, even if only in whole ligands, so a solid may be favoured within a window too. Of several, the one that gains most for each of its atoms is named, though another may be more stable. Where the cycles swing, and no solid passes that test in all of them, one that passes it in over half of them is named. All four functionals put every checked deposition from a halide, a carbonyl or RuO4 too far uphill, by about half of its enthalpy's mean size, so a lack of growth, or etching, may be false even where they agree.", "doubt": "As the precursor lands, a ligand already lets go of much of its hold on the metal, so its binding includes that, and its first barriers aren't those of the whole molecule. Whether a search finds such a form is partly chance, and can make similar precursors' binding differ by over 2 eV. The precursor's carbon has no sink in the model's main runs, so any that stays shuts the face, and limits the growth by assumption. A lack of deposition by the precursor alone, or a window's upper end, is therefore no sign that it's stable. In the other limit, if its carbon can also become graphite with no barrier, which may be too easy, the precursor alone first goes on depositing at 400 °C in rev-vdW-DF2. Only bare C atoms and chains become graphite, so any other fragments can jam the face, and delay that by over 100 K. Whether rev-vdW-DF2 has a window rests on which adsorbates are assumed to crowd each other.", "rev-vdW-DF2": {"outcomes": {"50 to 250 °C": "no growth of Ru, with solid C favoured", "275 to 650 °C": "self-limited growth"}, "°C": [100, 150, 200, 250, 300, 350, 400], "Ru in a cycle": [0, 0, 0, 0, 1.0, 3.2, 3.5], "Ru from the precursor alone, with no sink for its carbon": [0.007, 0, 0, 0, 0, 0, 0], "Ru from the precursor alone, if its residues can form solids, and its carbon graphite, with no barrier": [0.007, 0, 0.027, 0.017, 0, 0.023, 4.6], "C left in broken ligands by its first dose": [16, 16, 17, 17, 19, 19, 19], "at_250_°C_where_the_cycles_give_no_growth": {"left_on_each_nm2": {"O*": 11, "CCHC(C)CHC*": 3.1}, "most_limiting_step": "Ru(CH2CHCHCH2)(PhEt)* → Ru(cyclo[C(CHCH3)CHCHCHCHCH])(CH2CHCHCH2)* + H*, in the dose and purge of Ru(CH2CHCHCH2)(PhEt). Its barrier on the bare face is 0.59 eV. Made ten times faster both ways, it raises the growth a few cycles later from 0.00026 to 0.00052, the most of 27 tried that pile up no residue. Over the last 20 of 200 more cycles the mean growth is 0.00021 with that haste, and 9.7e-05 without."}}, "r²SCAN+rVV10": {"outcomes": {"50 to 225 °C": "no growth of Ru, with solid C favoured", "250 to 300 °C": "no growth of Ru, with solid RuO2 favoured", "325 to 650 °C": "self-limited growth"}, "°C": [100, 150, 200, 250, 300, 350, 400], "Ru in a cycle": [0, 0, 0.0093, 0, 0, 1.4, 2.9], "Ru from the precursor alone, with no sink for its carbon": [0, 0, 0, 0, 0, 0, 0], "Ru from the precursor alone, if its residues can form solids, and its carbon graphite, with no barrier": [0, 0, 0, 0, 0, 0.016], "C left in broken ligands by its first dose": [17, 17, 17, 17, 18, 19, 19], "at_300_°C_where_the_cycles_give_no_growth": {"left_on_each_nm2": {"O*": 12, "CCHC(C)CHC*": 3.1}, "most_limiting_step": "Ru(CH2CHCHCH2)(PhEt)* → Ru(cyclo[C(CHCH3)CHCHCHCHCH])(CH2CHCHCH2)* + H*, in the dose and purge of Ru(CH2CHCHCH2)(PhEt). Its barrier on the bare face is 0.61 eV. Made ten times faster both ways, it raises the growth a few cycles later from 0.00013 to 0.00047, the most of 26 tried that pile up no residue. Over the last 20 of 200 more cycles the mean growth is 0.00012 with that haste, and 6.1e-05 without."}}, "optB88-vdW": {"outcomes": {"50 to 225 °C": "no growth of Ru, with solid C favoured", "275 to 650 °C": "self-limited growth"}, "°C": [100, 150, 200, 250, 300, 350, 400], "Ru in a cycle": [0, 0, 0.015, 3.9, 4.7], "Ru from the precursor alone, with no sink for its carbon": [0.01, 0, 0.0076, 0, 0, 0, 0], "Ru from the precursor alone, if its residues can form solids, and its carbon graphite, with no barrier": [0.01, 0, 0.016, 0, 32], "still_changing_in_the_last_cycle": "200 °C", "earlier_cycles_that_did_grow_where_the_last_doesn't,_if_ten_or_more": {"225 °C": 16}, "C left in broken ligands by its first dose": [15, 16, 16, 16, 19, 20, 20], "at_225_°C_where_the_cycles_give_no_growth": {"left_on_each_nm2": {"O*": 11, "CCHC(C)CHC*": 2.5, "CCHC(C)CHCCHC*": 0.47}, "most_limiting_step": "Ru(CH2CHCHCH2)* → Ru* + CH2CHCHCH2*, in the dose and purge of Ru(CH2CHCHCH2)(PhEt). Its barrier on the bare face is 0.38 eV. Made ten times faster both ways, it raises the growth a few cycles later from 0.0012 to 0.0036, the most of 27 tried that pile up no residue. Over the last 20 of 200 more cycles the mean growth is 0.0031 with that haste, and 0.001 without. It makes a bare adatom, which real growth may not need."}}, "RPBE": {"°C": [100, 150, 200, 250, 300, 350, 400], "Ru in a cycle": [0, 0, 2.4, 4.0], "Ru from the precursor alone, with no sink for its carbon": [0, 0, 0, 0, 0, 0], "Ru from the precursor alone, if its residues can form solids, and its carbon graphite, with no barrier": [0, 60], "still_changing_in_the_last_cycle": "150 °C", "earlier_cycles_that_did_grow_where_the_last_doesn't,_if_ten_or_more": {"150 °C": 49, "175 °C": 19}, "C left in broken ligands by its first dose": [8.9], "at_275_°C_where_the_cycles_give_no_growth": {"most_limiting_step": "Ru(CH2CHCHCH2)(PhEt)* → Ru(PhEt)* + CH2CHCHCH2*, in the dose and purge of Ru(CH2CHCHCH2)(PhEt). Its barrier on the bare face is 0.12 eV. Made ten times faster both ways, it raises the growth a few cycles later from 0.1 to 0.47, the most of 19 tried that pile up no residue. Over the last 20 of 200 more cycles the mean growth is 0.52 with that haste, and 0.11 without."}}, "rev-vdW-DF2, if every adsorbate crowds every other": {"50 to 450 °C": "no growth of Ru, with solid C favoured", "475 to 650 °C": "self-limited growth, with solid C favoured"}}, "one_simulated_cycle": {"about": "Cycle 4 of rev-vdW-DF2's simulation at 350 °C, on each nm². Only the largest amounts are given.", "doses": [{"dose": "Ru(CH2CHCHCH2)(PhEt)", "gases_given_off_less_taken_up": {"H2(g)": 16, "CO(g)": 6.9, "Ru(CH2CHCHCH2)(PhEt)(g)": -3.2, "cyclo[C(CHCH2)CHCHCHCHCH](g)": 1.6, "H2O(g)": 0.16, "CO2(g)": 0.13, "CH2CHCHCH2(g)": 0.092}, "left_after_its_purge": {"CCHC(C)CHC*": 3.1, "O*": 1.7, "C*": 0.086}}, {"dose": "H2O", "gases_given_off_less_taken_up": {"H2(g)": 47, "H2O(g)": -44, "CO2(g)": 18}, "left_after_its_purge": {"O*": 9.0}}]}, "simulated_window_up_to_400_°C": {"rev-vdW-DF2": "275 to 400 °C", "r²SCAN+rVV10": "325 to 400 °C", "optB88-vdW": "275 to 400 °C", "RPBE": "300 to 400 °C", "agreement": "All have one, and share 325 to 400 °C.", "rev-vdW-DF2, if every adsorbate crowds every other": "none", "what the precursor's own deposition leaves of each window if its carbon can also become graphite with no barrier": {"rev-vdW-DF2": "275 to 375 °C", "r²SCAN+rVV10": "325 to 400 °C", "optB88-vdW": "275 to 300 °C", "RPBE": "none"}, "caveat": "Within rev-vdW-DF2's window, a long dose of the precursor by itself favours solid C. It might go on decomposing on that solid, which the model can't show, so a real window may end far lower.", "solids_within_a_cycle": "At 350 °C rev-vdW-DF2 favours solid C after Ru(CH2CHCHCH2)(PhEt), by 0.71 eV an atom. The model keeps such atoms on top, for another dose to remove, so a real film may be less pure, or that solid.", "self-limited growth, without the window's other conditions": {"rev-vdW-DF2": "275 to 400 °C", "r²SCAN+rVV10": "325 to 400 °C", "optB88-vdW": "250 to 400 °C", "RPBE": "300 to 400 °C"}}}